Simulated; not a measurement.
{"formula": "Pb2O3", "space_group": "R-3", "property": "point defect", "of": {"defect": "O vacancy"}, "method": {"name": "DD-RSH-CAM supercell at one k-point, with the atoms held where r²SCAN+rVV10 left them after a search in PBEsol, and corrected for its size", "program": "VASP 6.6.1, with our DFT code for the band gap and the permittivities, and pydefect 0.10.1 for the correction", "known_error": "Seven anion vacancies' levels were 0.2 eV from measured ones on average."}, "notes": ["Charges from +2 to −2 were calculated, in a supercell of 60 atoms whose images lie 10.6 Å apart. There, at one mean-value k-point, away from Γ, VASP relaxed twelve defect structures with PBEsol, and then, with r²SCAN+rVV10, the best at each charge that the defect held. A relaxation stops, often at its first step in the second functional, once it is predicted to gain under 4 meV more in the first or 8 meV in the second, and that gain is counted. One that runs out of steps may have up to 50 meV left. The size correction (after Kumagai and Oba) uses a static permittivity of 15.2 to 15.6 by axis.", "In our tests on nine oxides of Zn, Cd or main-group metals, DD-RSH-CAM's gap was always wider than the measured one, by 0.7 eV on average. So this gap may be too wide, and levels may lie nearer one edge or both than is given.", "The remaining notes are on the crystal's structure and ground state.", "The gap in r²SCAN+rVV10 is typically 20 to 30% too narrow, by our tests."], "caution": "Some of these results are doubtful; see the notes after them.", "structure": {"cell": {"a": 5.712, "c": 17.947}, "sites": [["Pb", "6c", 0, 0, 0.1242], ["Pb", "6c", 0, 0, 0.3381], ["O", "18f", 0.0082, 0.3648, 0.9338]], "relaxed_in": "r²SCAN+rVV10", "starting_structure": "a calculated one from the Open Quantum Materials Database"}, "values": {"host_band_gap_eV": 2.83, "stable_charges": [2, 0, -2], "transition_levels": [{"charges": "+2/0", "above_valence_band_eV": 1.45, "below_conduction_band_eV": 1.38}, {"charges": "0/-2", "above_valence_band_eV": 2.27, "below_conduction_band_eV": 0.56}]}, "ground_state": {"method": "r²SCAN+rVV10", "program": "our DFT code", "energy_above_hull_meV_per_atom": 38, "magnetic_order": "none"}, "notes_on_the_results": {"notes": ["VASP then ran DD-RSH-CAM on five of the defect's structures and on the perfect cell, with the atoms held. Those are the states that were stable in r²SCAN or might become so, and the hybrid hasn't tested any other charge. The valence-band top is the perfect cell's highest level, moved by r²SCAN's step from its k-point to the true top, and the gap of 2.8 eV is DD-RSH-CAM's by our DFT code. These values leave out spin–orbit coupling, which narrows the ground state's gap by 0.06 eV. DD-RSH-CAM's share of exact exchange falls from 100% at short range to 17% at long range, which is the inverse of the crystal's electronic permittivity, and is half way between at 0.4 Å.", "As the Fermi level rises through the gap, the defect's charge goes from +2 to 0, then −2. (+2/0) lies 1.45 eV above the valence-band top and 1.38 eV below the conduction-band bottom. It takes more than one electron at once (negative U), and there the charge +1 lies 0.16 eV higher. (0/−2) lies 2.27 eV above the valence-band top and 0.56 eV below the conduction-band bottom. It takes more than one electron at once (negative U), and there the charge −1 lies 0.19 eV higher.", "Counting from the valence-band top, the study from r²SCAN+rVV10's energies, in HSE06's gap of 2.3 eV, has (+2/0) at 0.90 eV; (0/−2) at 1.77 eV. That puts (+2/0) 1.38 eV and (0/−2) 0.50 eV below HSE06's conduction-band bottom.", "At a charge of 0, its 3 nearest Pb (at first 2.17 to 2.31 Å away) move by up to 0.3 Å outwards and 0.4 Å inwards. At a charge of −2, its 3 nearest Pb (at first 2.17 to 2.31 Å away) move by up to 0.2 Å outwards and 0.3 Å inwards. At a charge of +2, its 3 nearest Pb (at first 2.17 to 2.31 Å away) move about 0.2 Å outwards.", "At a charge of −2, DD-RSH-CAM leaves a force of 0.9 eV/Å, net of any in the perfect cell, on an atom, so that state might gain up to some tenths of an eV by relaxing.", "The remaining notes are on the crystal's structure and ground state.", "The crystal lies 38 meV per atom above another structure of this formula, one from the Materials Project in space group P2_1/c."]}, "run_times": {"this_property": ["Our DFT code, r²SCAN DFPT permittivity and Born charges with their ground state (10 atoms, 98 k-points, further k-points of its own for the field's response): 18 s on 16 vCPUs (AMD EPYC).", "Our DFT code, RPA@r²SCAN dielectric matrix at one q-point with its ground state (10 atoms, 4 k-points, 705 empty bands, 150 eV screening cutoff): 11 s on 16 vCPUs (AMD EPYC).", "Our DFT code, DD-RSH-CAM single point (10 atoms, 4×4×4 k-mesh): 36 s on 16 vCPUs (AMD EPYC).", "Our DFT code, DD-RSH-CAM's screened stand-in single point with band energies (10 atoms, 4×4×4 k-mesh, bands at 4 k-points): 75 s on 16 vCPUs (AMD EPYC).", "Our DFT code, r²SCAN single point, 2 runs (10 atoms): 4 s (4×4×4 k-mesh) and 11 s (245 k-points) on 4 vCPUs (AMD EPYC).", "Our DFT code, r²SCAN single point with band energies, 4 runs (10 atoms): from 5 s (100 k-points, bands at 4 k-points) to 10 s (4×4×4 k-mesh, bands at 72 k-points) on 4 vCPUs (AMD EPYC), summing to 29 s.", "Our DFT code, HSE06 single point with band energies (10 atoms, 4×4×4 k-mesh, bands at 4 k-points): 57 s on 16 vCPUs (AMD EPYC).", "Our DFT code, r²SCAN DFPT Γ-point phonons, permittivity and Born charges with their ground state (10 atoms, 98 k-points, further k-points of its own for the field's response): 32 s on 16 vCPUs (AMD EPYC).", "pydefect, finite-size charge corrections, 18 runs: 2 to 3 s each on 4 vCPUs, summing to 39 s.", "Its runs, timed or not, include those on the perfect crystal, and the semilocal search for the defect's structures."]}}